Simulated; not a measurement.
{"formula": "MoBe12", "space_group": "I4/mmm", "property": "orbital make-up of the electronic states", "method": {"name": "r²SCAN, with Löwdin's projections of the states", "program": "our DFT code", "known_error": "In our tests on 61 crystals, our DFT code and VASP agreed within 0.05 eV on a centre and 1 point on a share nine times in ten, but another choice of orbitals often changes a share by 10 to 60% of itself, and typically moves a centre by 0.1 eV, or by 0.3 for an early metal's d and 0.7 for a metal's p."}, "notes": ["Our DFT code projects the states on free atoms' orbitals, made orthogonal by Löwdin's method, and our own script averages over energy, so counts and shares are approximate.", "A shell's centre is the mean energy of the middle 80% of its filled states, over all its element's atoms, and its marks are the means around their 10% and 90% points. Its count includes its share of the bonds, so a formally empty shell has one too.", "Energies are from the Fermi level, and states are counted down to −17 eV. A shell may have gaps between its marks, so its centre is a mean and needn't be a level. Weight in a distant band can pull a mark far out, and the centre too.", "Densities of states are of both spins, and are converged to about 5%, except beside narrow peaks and in dips. Those at the Fermi level are averaged over about 0.1 eV, so beside a steep edge they take in its tail."], "caution": "Some of these results are doubtful; see the notes after them.", "structure": {"cell": {"a": 7.21, "c": 4.195}, "sites": [["Mo", "2a", 0, 0, 0], ["Be", "8f", 0.25, 0.25, 0.25], ["Be", "8i", 0.3505, 0, 0], ["Be", "8j", 0.2893, 0.5, 0]], "relaxed_in": "r²SCAN", "starting_structure": "a calculated one from the Materials Project"}, "values": {"filled_shells": {"Mo 4d": {"electrons_per_atom": 5.2, "centre_eV": -2.67, "lower_mark_eV": -5.5, "upper_mark_eV": -0.7}}, "states_at_the_fermi_level_per_eV_per_atom": 0.12, "mean_states_per_eV_per_atom_in_ranges_from_the_fermi_level": {"−1.5 to 0 eV": 0.19, "−0.3 to 0 eV": 0.1, "0 to 0.3 eV": 0.18, "0 to 1.5 eV": 0.19}, "shares_at_the_fermi_level_percent": {"Mo 4d": 49, "the rest": 51}, "states_at_the_fermi_level_per_eV_per_atom_of_its_element": {"Mo 4d": 0.79}}, "ground_state": {"method": "r²SCAN", "program": "our DFT code", "energy_above_hull_meV_per_atom": 0, "magnetic_order": "none"}, "notes_on_the_results": {"notes": ["Within 1.5 eV of the Fermi level the density of states, per eV and atom and averaged over about 0.1 eV, is highest (0.37) at −0.85 eV. It stays above half of that from −1.13 to −0.58 eV. Within 1.5 eV of the Fermi level it is lowest (0.10) at the upper end of that range.", "The rest of the states lies in shells that aren't named, such as most elements' outer s, or in no orbital, as between the atoms. At the Fermi level it is so large that the named shells are a poor description. Most metals' empty p shells aren't projected on, so their neighbours' counts and shares take in part of that weight."]}, "run_times": {"this_property": ["Our DFT code, r²SCAN single point with density of states (13 atoms, 10×10×10 k-mesh, 18×18×18 k-mesh for the density of states): 11 s on 16 vCPUs (AMD EPYC)."]}}